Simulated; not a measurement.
{"formula": "FePt", "space_group": "P4/mmm", "property": "sound speeds, the Debye temperature, and rough estimates of the thermal conductivity", "method": {"name": "Christoffel's equation for sound, starting from the crystal as relaxed in r²SCAN+rVV10", "program": "dft", "run_in": "r²SCAN+rVV10", "by_quantity": ["Debye temperature, longitudinal speed of sound, transverse speed of sound: r²SCAN+rVV10, from the elastic constants"], "in_general": "The elastic constants, from strained cells in the ground state's own method, give the speeds and the Debye temperature. Cahill's model gives the conductivity of a glass, and Slack's formula a rough one for the crystal, with no scattering calculated and the anharmonicity guessed from Poisson's ratio. In our test on 51 measured crystals, with r²SCAN's elastic constants, Slack's was typically off by a factor of 2.6, either way. The ground state's own program gives the stresses. Our own scripts fit the elastic constants to them, and apply the published formulas."}, "structure": {"cell": {"a": 2.722, "c": 3.712}, "sites": [["Fe", "1a", 0, 0, 0], ["Pt", "1d", 0.5, 0.5, 0.5]], "relaxed_in": "r²SCAN+rVV10", "starting_structure": "a measured one from the Crystallography Open Database"}, "values": {"longitudinal_sound_speed_of_a_polycrystal_in_km/s": 4.82, "shear_sound_speed_of_a_polycrystal_in_km/s": 2.49, "Debye_mean_of_the_sound_speeds_in_km/s": 2.75, "highest_sound_speed_in_any_direction_in_km/s": 5.2, "lowest_sound_speed_in_any_direction_in_km/s": 1.8, "acoustic_impedance_of_a_polycrystal_in_MRayl": 73.0, "Debye_temperature_from_the_elastic_constants_in_K": 342, "least_lattice_thermal_conductivity_at_300_K_by_Cahill's_model_in_W/(m_K)": 0.86, "lattice_thermal_conductivity_at_300_K_by_Slack's_formula_in_W/(m_K)": null}, "notes_on_the_results": {"notes": ["Sound, from the elastic constants by the DFT code's r²SCAN+rVV10: in a polycrystal 4.82 km/s lengthwise and 2.49 in shear, from a bulk modulus of 227 GPa, a shear modulus of 93.7 GPa and a density of 15.15 g/cm³. Its acoustic impedance is 73.0 MRayl.", "The three waves' speeds in km/s are 5.20, 2.70 and 1.80 along a; 4.67, 2.70 and 2.70 along c. Over all directions they range from 1.80 to 5.20.", "Debye temperature: 342 K, from a mean speed of 2.75 km/s, which is over the single crystal's directions and weights the slowest waves most.", "Cahill's model gives 0.86 W/(m K) at 300 K for the conductivity that its lattice would have as a glass, which is roughly the least that it could have.", "In r²SCAN+rVV10 it is a metal, whose electrons carry and scatter heat, so Slack's estimate is left out."]}, "run_times": {"this_calculation": ["r²SCAN+rVV10 relaxation in a fixed cell for the elastic constants, 5 runs (2 atoms, 19,800 k-points, spin-polarised, 1 step): 19 s to 2.1 min each on 16 vCPUs, summing to 5.8 min."]}}